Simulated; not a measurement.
{"formula": "ScZrSn2", "space_group": "P2/c", "property": "plasma frequency and Fermi velocity", "method": {"name": "r²SCAN", "program": "The DFT code and BoltzTraP2 26.3.1", "known_error": "In our tests on 28 metals, its plasma frequencies missed the measured ones by 13% in the median and were mostly too high, most of all in the magnets Fe and FeSn, at 1.7 and 2.6 times the measured."}, "notes": ["BoltzTraP2 interpolated the bands from 9036 irreducible k-points. The sums over the Fermi surface are at 300 K, without spin–orbit coupling. The plasma frequency is Drude's, unscreened. All electrons are taken to have one mean free path λ, which isn't calculated. Correlations that make electrons heavier are left out."], "structure": {"cell": {"a": 5.876, "b": 5.884, "c": 11.232, "beta": 105.37}, "sites": [["Sc", "4g", 0.1956, 0.1284, 0.1304], ["Zr", "4g", 0.3171, 0.3805, 0.8721], ["Sn", "4g", 0.1712, 0.3731, 0.6016], ["Sn", "4g", 0.3207, 0.1212, 0.3998]], "relaxed_in": "r²SCAN", "starting_structure": "a calculated one from the Alexandria database"}, "values": {"plasma_frequency_eV": 1.8, "rms_fermi_velocity_1e5_m_per_s": 3.17, "resistivity_times_mean_free_path_1e-16_ohm_m2": 50.6, "lowest_plasma_frequency_eV": 1.73, "highest_plasma_frequency_eV": 1.88, "resistivity_times_mean_free_path_along_best_axis_1e-16_ohm_m2": 45.6, "resistivity_times_mean_free_path_along_worst_axis_1e-16_ohm_m2": 58.3}, "ground_state": {"method": "r²SCAN", "program": "dft", "energy_above_hull_meV_per_atom": 55, "magnetic_order": "none"}, "notes_on_the_results": {"notes": ["The plasma frequency is 1.88 eV along [10−1], 1.79 at 24° from the normal to the bc plane and 1.73 along b, with a root mean square of 1.80. On their own k-mesh, these sums have 0.29 states per eV and atom at the Fermi level.", "The resistivity times λ is 45.6 × 10⁻¹⁶ Ω m² at 21° from [10−1], 49.6 at 15° from [101] and 58.3 along b, with a harmonic mean of 50.6."]}, "run_times": {"this_property": ["r²SCAN single point with band energies, 18 runs (16 atoms, 140 k-points): from 37 s (bands at 65 k-points) to 3.5 min (bands at 1,088 k-points) on 16 vCPUs (Intel Xeon), summing to 39 min.", "BoltzTraP2, band interpolation and Boltzmann transport, 4 runs (16 atoms, 6 bands): from 3 s (65 irreducible k-points) to 7 s (1,164 irreducible k-points) on 4 vCPUs (AMD EPYC), summing to 16 s.", "BoltzTraP2, band interpolation and Boltzmann transport, 2 runs (16 atoms, 6 bands): 29 s (3,266 irreducible k-points) and 5.2 min (9,036 irreducible k-points) on 32 vCPUs (AMD EPYC).", "Together these used 13 vCPU-hours."]}}